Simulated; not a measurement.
{"formula": "TaV3Mo8", "space_group": "Cmmm", "property": "electric field gradients and quadrupole couplings", "method": {"name": "r²SCAN", "program": "dft", "known_error": "In our tests on 74 crystals, 83 quadrupole couplings of various elements lay typically 10% from the measured ones, and within 25% four times in five, though small ones can be far off."}, "notes": ["Spin–orbit coupling is left out, which can move the gradients at and beside Ta. In our tests it moved some heavy elements' by next to nothing, and Bi's in Bi₂Se₃ by over half."], "caution": "Some of these results are doubtful; see the notes after them.", "values": {"sites": null}, "structure": {"cell": {"a": 4.469, "b": 9.378, "c": 8.7}, "sites": [["Ta", "2a", 0, 0, 0], ["V", "2d", 0, 0, 0.5], ["V", "4j", 0, 0.3335, 0.5], ["Mo", "4i", 0, 0.3309, 0], ["Mo", "4l", 0, 0.5, 0.2571], ["Mo", "8n", 0, 0.1676, 0.2604]], "relaxed_in": "r²SCAN", "starting_structure": "a calculated one from the Alexandria database"}, "ground_state": {"method": "r²SCAN", "program": "dft", "energy_above_hull_meV_per_atom": 41, "magnetic_order": "none"}, "notes_on_the_results": {"notes": ["The gradients are for atoms at rest. Vzz is the tensor's principal value of largest size, in 10²¹ V/m², and η its asymmetry. C_Q is the size of eQVzz/h, for ⁵¹V, which has spin 7/2 and Q = −52 mb (Stone, IAEA, INDC(NDS)-0833, 2021). A site's number counts its element's sites in the structure's order. None is given as a value, since a gradient at V didn't settle.", "At V1, Vzz = −0.32 along c and η = 0.87, so ⁵¹V has C_Q = 0.407 MHz and its highest NQR line at 0.080 MHz. A coarser mesh of k-points changes it by 23%.", "The gradient at V2 didn't settle, since its Vzz of about −0.54 changes by 0.17 on a coarser mesh of k-points.", "By Löwdin's projections, V1's d orbitals hold 3.91 electrons, and dxy + dx²−y² − (dxz + dyz)/2 − dz² is −0.06, with z along the axis of Vzz. These counts move charge from anions to cations, so they compare only between sites with like neighbours, and to about 0.03 electron. A positive imbalance makes Vzz more positive, but uneven p orbitals, which aren't counted, often outweigh it.", "Vzz at other sites: Ta +2.24, Mo1 +1.23, Mo2 −1.10, Mo3 +1.66. Vzz at Ta and Mo1 is unsure, since it changes much with the k-points.", "At another element's site that isn't called unsure, a coarser mesh of k-points may change the gradient by up to a quarter, or by 0.04 × 10²¹ V/m² where it is small."]}, "run_times": {"this_property": ["r²SCAN single point with electric field gradients, 2 runs (12 atoms): 13 s (540 k-points) and 19 s (1,024 k-points) on 16 vCPUs (Intel Xeon).", "r²SCAN single point (12 atoms, 540 k-points): 20 s on 16 vCPUs (Intel Xeon).", "Together these used 14 vCPU-minutes."]}}